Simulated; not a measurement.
{"material": "amorphous SiO₂/largely crystalline HfO₂ with an oxide layer of Tl, at 10.9×10¹⁴ cations/cm²", "family": "thinner and thicker dipole layers between amorphous silica and largely crystalline hafnia", "design": {"dopant": "Tl", "codopant": null, "share": 50, "cations": 12}, "added_cations_1e14_per_cm2": {"Tl": 10.88}, "method": "Learned potentials made this structure. NEP89 quenched the two films, and PET-MAD relaxed them, and then, with every mass set to 25 u, melted the middle of the stack at 5000 K, held it at 3200 K for 4.5 ps, cooled it to 1400 K in 9 ps and then to 100 K, and relaxed it. r²SCAN at 500 eV (PAW, Γ point, dipole correction) then relaxed it for up to 12 steps, towards 0.12 eV/Å. Atoms tagged 0 stayed where the potentials put them, and those tagged 2 moved as one body. The undoped stacks' and crystalline oxides' values were calculated beforehand in the DFT code, with the same PAW files. A threshold shift is the vacuum step of a blank, which is the same stack with a layer of HfO₂, less this stack's. The blank's layer has as many cations as this one. What HSE06 adds to the blank is taken from a blank with eight. No cell was tested for whether bonds still join the silica to the hafnia.", "check_against_measurements": "At this dose the method failed its check. With La, Al and Y, mean shifts from the blank were 0.37 V off, where predicting no shift gives 0.29, though the three came out in the measured order. From the stack with no layer, which wasn't the check's zero, they were 0.20 V off. The measured values were interpolated or scaled from other doses, and the other elements and quantities are unchecked at this one. No measured shift was compared for Tl.", "limits": "There is no silicon channel, gate metal or fixed charge, and the layer was put at the interface by hand. The potentials have no explicit long-range electrostatics. PET-MAD's energies favour large dipoles more than r²SCAN's do, so it probably exaggerates differences between layers. The slab's free faces can set its gap. The melt's height is fixed by an assumed volume for each oxide, which the added thickness mostly repeats.", "note": "This is one small glass. Its step scatters from glass to glass by 0.6 to 1.2 V, depending on the layer, so only the mean of many is a prediction. A state's shares are as the DFT code divides it among the atoms, and another division would give other shares.", "zero_of_the_shifts": "The blank only adds HfO₂ to HfO₂, which should shift nothing, yet its vacuum step lies 0.41 ± 0.05 V from that of the stack with no layer, for an unknown cause. So the zero of these shifts is unsure by about that much, and those from the blank were mostly more negative than the measured ones.", "threshold_shift_of_all_cells_V": {"mean": -1.462, "standard_error": 0.076, "cells": 119, "mean_from_the_stack_with_no_layer": -1.042}, "r2SCAN": {"vacuum_step_hafnia_less_silica_eV": 0.004, "slab_gap_eV": 2.5, "highest_filled_state_shares": {"Si": 0.0, "O": 0.55, "Hf": 0.03, "Tl": 0.42}, "lowest_empty_state_shares": {"Si": 0.02, "O": 0.31, "Hf": 0.02, "Tl": 0.66}, "threshold_shift_V": -1.802, "largest_force_left_eV_per_angstrom": 0.108, "dopants": {"Tl": {"effective_coordination_number": 2.5, "oxygen_bond_angstrom": 2.472, "share_of_its_oxygens_on_Si": 0.11, "share_of_its_oxygens_on_Hf": 0.89}}, "Si_O_Si_bridges": 48, "oxygens_on_one_Si": 1, "O_O_bonds": 0}, "structure_from_the_learned_potentials": {"cell_angstrom": [10.5, 10.5, 31.0], "elements": "Si O Si O O O O Si Si Si O Si Si O O O O O Si O O O Si Si O O Si O O Si Si O Si O O O O O Si O O Si O O O O O Si Si O O O O Si Si O O O O O O Si Si O O O O Si O Si O O O Hf Hf O Hf Hf O Hf Hf O O O O O O O O O Hf Hf Hf O O O O O O O Hf Hf Hf Hf O O O O Hf O O O Hf O O Hf O O O O O Hf O O O O O Hf O O O O Hf O Hf Hf Hf Hf O O O O O Hf O O Tl Tl O O Tl Tl Tl Tl Tl O Tl Tl O Tl Tl Tl", "tags": "111110010000110110011101010101100001001110000101001011000001110010111011222111211211211111222111121211121212111112122212112122121112111112111221111111111111111111", "positions_angstrom": [[6.304, 6.9, 9.771], [0.75, 1.017, 12.424], [1.719, 4.523, 10.749], [3.43, 1.477, 12.289], [7.215, 0.367, 10.019], [4.228, 0.771, 6.21], [3.615, 0.023, 8.565], [10.005, 6.396, 10.316], [8.544, 1.323, 6.326], [1.654, 8.799, 6.831], [7.317, 7.693, 6.308], [6.32, 3.353, 6.363], [7.707, 5.75, 12.336], [7.277, 3.014, 10.29], [10.498, 6.438, 8.752], [6.513, 6.272, 11.24], [8.789, 6.975, 12.971], [3.289, 8.769, 6.662], [4.272, 9.977, 7.18], [6.47, 8.492, 9.796], [1.617, 3.284, 11.778], [6.708, 5.943, 13.695], [1.027, 1.058, 6.042], [5.925, 3.016, 9.388], [3.034, 5.487, 8.228], [4.844, 2.05, 10.134], [7.544, 6.204, 6.95], [0.825, 5.797, 11.098], [8.376, 9.32, 8.191], [4.896, 1.352, 11.589], [7.524, 2.727, 11.876], [3.107, 3.1, 7.337], [0.102, 6.146, 7.172], [7.594, 2.522, 5.778], [7.888, 10.376, 5.911], [8.673, 1.605, 12.211], [9.104, 5.886, 6.643], [1.35, 9.315, 8.372], [1.964, 1.714, 11.617], [9.732, 0.234, 10.236], [9.689, 7.956, 10.74], [2.081, 4.222, 7.872], [1.308, 1.248, 7.647], [0.946, 4.78, 6.864], [2.177, 1.953, 5.264], [3.261, 5.043, 10.818], [8.712, 1.345, 7.971], [6.55, 9.647, 10.86], [7.343, 9.203, 6.911], [6.665, 4.953, 6.37], [6.078, 2.1, 12.446], [1.139, 9.95, 5.784], [5.208, 10.258, 11.52], [4.042, 5.481, 9.464], [8.544, 0.18, 9.095], [5.803, 9.532, 7.302], [6.145, 2.661, 7.841], [0.892, 7.412, 6.522], [7.179, 6.339, 8.529], [7.88, 4.077, 12.638], [1.41, 3.831, 9.305], [9.81, 0.501, 11.854], [2.012, 0.276, 8.759], [4.918, 3.121, 5.526], [8.786, 5.539, 10.88], [10.025, 1.533, 5.682], [1.909, 1.004, 10.182], [8.946, 8.332, 12.139], [5.288, 4.482, 9.345], [3.613, 2.255, 6.037], [4.697, 6.92, 9.502], [7.466, 9.063, 12.054], [2.029, 9.597, 23.887], [9.035, 7.926, 25.018], [0.296, 5.489, 23.409], [0.336, 6.254, 21.484], [9.052, 2.531, 22.745], [5.434, 10.018, 17.744], [9.044, 4.5, 23.915], [2.053, 10.047, 17.752], [5.595, 7.673, 21.113], [7.285, 6.681, 25.146], [4.01, 3.899, 18.338], [7.238, 1.096, 22.588], [5.533, 1.534, 24.592], [7.247, 8.816, 21.61], [9.02, 9.565, 19.982], [3.854, 8.779, 21.574], [0.54, 0.672, 18.63], [5.491, 1.354, 20.76], [3.776, 0.198, 24.425], [7.277, 0.198, 24.436], [5.532, 7.934, 25.011], [1.691, 3.94, 20.013], [3.638, 3.629, 22.155], [6.827, 3.83, 18.298], [2.143, 9.427, 19.821], [3.787, 9.12, 25.728], [6.643, 9.326, 16.354], [9.035, 1.53, 24.608], [0.261, 0.223, 20.579], [3.494, 4.73, 20.136], [3.705, 0.157, 20.705], [3.795, 5.493, 23.408], [5.417, 3.775, 20.507], [2.034, 1.534, 24.59], [7.339, 6.26, 21.516], [2.024, 7.027, 23.211], [7.142, 4.773, 20.121], [3.873, 1.099, 22.624], [9.057, 4.134, 19.917], [5.738, 6.311, 19.548], [1.966, 2.517, 22.751], [5.546, 4.506, 23.905], [2.206, 6.455, 19.558], [0.274, 0.196, 24.435], [5.526, 7.026, 23.205], [3.785, 6.679, 25.148], [3.801, 9.106, 17.167], [0.281, 9.116, 25.736], [5.609, 9.317, 19.704], [7.357, 0.166, 20.632], [7.274, 9.119, 25.736], [0.267, 3.549, 22.386], [2.044, 4.504, 23.906], [0.286, 6.675, 25.154], [7.34, 3.641, 22.144], [7.3, 5.49, 23.407], [2.042, 1.314, 20.985], [0.266, 5.246, 17.634], [9.027, 1.475, 20.805], [5.534, 9.599, 23.876], [5.43, 2.407, 18.791], [1.029, 8.56, 17.005], [0.138, 5.309, 19.617], [9.081, 7.835, 21.244], [5.514, 2.557, 22.615], [2.031, 7.929, 25.016], [3.838, 6.224, 21.499], [9.17, 6.823, 19.54], [0.371, 8.848, 21.547], [9.038, 7.023, 23.21], [9.029, 9.593, 23.89], [2.088, 7.726, 21.169], [2.003, 0.56, 15.949], [3.847, 0.845, 18.763], [9.008, 2.317, 18.198], [0.265, 1.97, 15.145], [6.97, 0.897, 18.747], [9.755, 9.62, 12.738], [4.6, 5.091, 13.475], [8.932, 5.325, 16.089], [2.257, 6.538, 16.985], [3.77, 2.201, 15.346], [1.963, 9.014, 14.638], [5.403, 1.455, 16.835], [1.756, 3.036, 17.772], [9.096, 8.448, 17.625], [0.207, 1.034, 22.619], [7.419, 0.927, 15.514], [5.664, 8.171, 14.429], [5.521, 5.77, 17.186]]}, "structure_after_r2SCAN": {"cell_angstrom": [10.5, 10.5, 31.0], "elements": "Si O Si O O O O Si Si Si O Si Si O O O O O Si O O O Si Si O O Si O O Si Si O Si O O O O O Si O O Si O O O O O Si Si O O O O Si Si O O O O O O Si Si O O O O Si O Si O O O Hf Hf O Hf Hf O Hf Hf O O O O O O O O O Hf Hf Hf O O O O O O O Hf Hf Hf Hf O O O O Hf O O O Hf O O Hf O O O O O Hf O O O O O Hf O O O O Hf O Hf Hf Hf Hf O O O O O Hf O O Tl Tl O O Tl Tl Tl Tl Tl O Tl Tl O Tl Tl Tl", "tags": "111110010000110110011101010101100001001110000101001011000001110010111011222111211211211111222111121211121212111112122212112122121112111112111221111111111111111111", "positions_angstrom": [[6.295, 6.904, 9.768], [0.737, 0.993, 12.41], [1.714, 4.511, 10.747], [3.415, 1.471, 12.27], [7.196, 0.369, 9.983], [4.228, 0.771, 6.21], [3.615, 0.023, 8.565], [10.002, 6.39, 10.321], [8.544, 1.323, 6.326], [1.654, 8.799, 6.831], [7.317, 7.693, 6.308], [6.32, 3.353, 6.363], [7.689, 5.739, 12.335], [7.265, 3.013, 10.285], [10.498, 6.438, 8.752], [6.523, 6.263, 11.217], [8.752, 6.968, 12.956], [3.289, 8.769, 6.662], [4.272, 9.977, 7.18], [6.455, 8.496, 9.77], [1.59, 3.269, 11.766], [6.664, 5.925, 13.664], [1.027, 1.058, 6.042], [5.918, 3.022, 9.39], [3.034, 5.487, 8.228], [4.821, 2.066, 10.119], [7.544, 6.204, 6.95], [0.83, 5.793, 11.092], [8.376, 9.32, 8.191], [4.88, 1.357, 11.571], [7.514, 2.724, 11.875], [3.107, 3.1, 7.337], [0.102, 6.146, 7.172], [7.594, 2.522, 5.778], [7.888, 10.376, 5.911], [8.656, 1.594, 12.186], [9.104, 5.886, 6.643], [1.35, 9.315, 8.372], [1.945, 1.701, 11.614], [9.722, 0.218, 10.234], [9.682, 7.948, 10.738], [2.081, 4.222, 7.872], [1.308, 1.248, 7.647], [0.946, 4.78, 6.864], [2.177, 1.953, 5.264], [3.259, 5.018, 10.813], [8.712, 1.345, 7.971], [6.534, 9.652, 10.834], [7.343, 9.203, 6.911], [6.665, 4.953, 6.37], [6.064, 2.098, 12.425], [1.139, 9.95, 5.784], [5.189, 10.265, 11.482], [4.039, 5.477, 9.471], [8.544, 0.18, 9.095], [5.803, 9.532, 7.302], [6.145, 2.661, 7.841], [0.892, 7.412, 6.522], [7.179, 6.339, 8.529], [7.883, 4.072, 12.626], [1.407, 3.827, 9.296], [9.79, 0.486, 11.858], [2.012, 0.276, 8.759], [4.918, 3.121, 5.526], [8.788, 5.52, 10.864], [10.025, 1.533, 5.682], [1.896, 1.002, 10.172], [8.92, 8.324, 12.131], [5.289, 4.49, 9.325], [3.613, 2.255, 6.037], [4.685, 6.919, 9.512], [7.454, 9.068, 12.018], [2.054, 9.506, 23.812], [9.06, 7.835, 24.943], [0.321, 5.398, 23.334], [0.364, 6.163, 21.408], [9.078, 2.441, 22.676], [5.446, 9.934, 17.692], [9.07, 4.409, 23.84], [2.084, 9.933, 17.709], [5.615, 7.582, 21.048], [7.311, 6.59, 25.071], [4.037, 3.827, 18.274], [7.264, 1.001, 22.512], [5.558, 1.442, 24.517], [7.263, 8.727, 21.547], [9.037, 9.468, 19.913], [3.878, 8.689, 21.528], [0.602, 0.59, 18.58], [5.513, 1.285, 20.692], [3.801, 0.107, 24.35], [7.302, 0.106, 24.361], [5.558, 7.843, 24.936], [1.707, 3.829, 19.942], [3.66, 3.539, 22.077], [6.855, 3.744, 18.23], [2.183, 9.317, 19.76], [3.813, 9.029, 25.653], [6.703, 9.265, 16.327], [9.061, 1.439, 24.533], [0.289, 0.12, 20.522], [3.508, 4.633, 20.071], [3.739, 0.06, 20.648], [3.821, 5.401, 23.333], [5.441, 3.699, 20.432], [2.06, 1.443, 24.515], [7.364, 6.174, 21.444], [2.049, 6.936, 23.136], [7.167, 4.685, 20.051], [3.902, 1.008, 22.554], [9.086, 4.031, 19.842], [5.777, 6.233, 19.473], [1.988, 2.423, 22.679], [5.571, 4.415, 23.83], [2.234, 6.351, 19.481], [0.3, 0.105, 24.36], [5.551, 6.935, 23.13], [3.81, 6.588, 25.074], [3.835, 9.011, 17.078], [0.306, 9.025, 25.661], [5.616, 9.226, 19.65], [7.375, 0.063, 20.57], [7.3, 9.028, 25.661], [0.29, 3.46, 22.315], [2.07, 4.413, 23.831], [0.311, 6.584, 25.08], [7.365, 3.551, 22.065], [7.326, 5.399, 23.332], [2.07, 1.207, 20.927], [0.267, 5.121, 17.561], [9.049, 1.379, 20.718], [5.56, 9.508, 23.801], [5.456, 2.329, 18.726], [1.038, 8.44, 16.995], [0.156, 5.203, 19.552], [9.104, 7.742, 21.168], [5.539, 2.462, 22.558], [2.057, 7.838, 24.941], [3.867, 6.135, 21.421], [9.205, 6.724, 19.466], [0.399, 8.751, 21.478], [9.063, 6.932, 23.135], [9.054, 9.502, 23.815], [2.117, 7.626, 21.096], [2.014, 0.427, 15.886], [3.871, 0.751, 18.698], [9.048, 2.14, 18.19], [0.28, 1.904, 15.147], [6.974, 0.8, 18.679], [9.727, 9.608, 12.736], [4.565, 5.083, 13.579], [8.752, 4.993, 16.287], [2.229, 6.399, 16.899], [3.745, 2.083, 15.303], [1.967, 8.882, 14.626], [5.42, 1.374, 16.753], [1.799, 2.932, 17.71], [9.105, 8.28, 17.516], [0.225, 0.949, 22.545], [7.434, 0.892, 15.491], [5.661, 8.176, 14.456], [5.492, 5.742, 17.145]]}, "run_times": ["melt and quench of 2 cells with the learned potential PET-MAD, 64 runs (162 atoms): 2,665 to 5,609 s each on 4 vCPUs (AMD EPYC, Intel Xeon).", "r²SCAN relaxation, 119 runs (162 atoms): 107 to 829 s each on 16 vCPUs (AMD EPYC, Intel Xeon).", "HSE06 single point, 4 runs (162 atoms): 426 to 900 s each on 16 vCPUs (AMD EPYC, Intel Xeon)."]}